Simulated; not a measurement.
{"formula": "La2SiO5", "space_group": "C2/c", "property": "thermal expansion", "method": {"name": "the quasi-harmonic approximation to first order (Grüneisen's relation), by finite displacements in r²SCAN", "program": "The DFT code for the forces and stresses, with our own scripts for the phonons and their sums", "known_error": "In our test of r²SCAN on 31 insulators without moments, mostly simple and all bonded in three dimensions, the mean coefficient near 300 K was typically 9% from the measured one, and nine in ten were within 20%, while the seven whose axes were compared, all uniaxial, were typically 1 × 10⁻⁶/K off along an axis and 4 at worst, which a crystal that expands more may exceed."}, "notes": ["The phonons are frozen waves at 2 special wavevectors, in supercells of up to 64 atoms, with the crystal pulled and pushed by up to 0.8%.", "The modes and the stiffness are kept as at 0 K, so above 300 K a real crystal's coefficient usually rises further than these do.", "The full quasi-harmonic approximation, which lets the crystal soften as it swells and here, as a simplification, takes each frequency as a straight line in the strain, tends to overshoot in insulators.", "The listed modes are at the volume of 0 K, and their Grüneisen parameters are for pressure from all sides. A single mode's is less sure than a group's, above all at a low frequency.", "Left out are defects, melting and other changes of phase, and any anharmonicity beyond the modes' shift with strain.", "A mean coefficient is over the directions, and at one temperature unless a range is named. The bulk moduli are Reuss's bound. Those at 0 and 300 K are the static lattice's at those temperatures' volumes, so they have only the softening that comes from swelling. The modes are grouped by frequency, and their Grüneisen parameters are weighted by heat capacity. Those, the thermal pressures and any compliances are at the volume of 0 K with zero-point motion, and the mean coefficient is the thermal pressure over three times the modulus there.", "Wavevectors q are in the reciprocal axes of the conventional cell.", "The remaining notes are on the crystal's structure and ground state.", "The gap in r²SCAN is typically 20 to 30% too narrow, by our tests."], "caution": "The crystal's structure or ground state is in some doubt; see the notes after the results.", "structure": {"cell": {"a": 14.846, "b": 7.052, "c": 11.072, "beta": 121.6}, "sites": [["La", "8f", 0.0369, 0.2495, 0.4628], ["La", "8f", 0.1461, 0.1235, 0.8313], ["Si", "8f", 0.1787, 0.4153, 0.3126], ["O", "8f", 0.0167, 0.0891, 0.8947], ["O", "8f", 0.0964, 0.5143, 0.1589], ["O", "8f", 0.118, 0.2203, 0.3124], ["O", "8f", 0.1913, 0.4448, 0.9386], ["O", "8f", 0.2067, 0.13, 0.6649]], "relaxed_in": "r²SCAN", "starting_structure": "a calculated one from the Alexandria database"}, "values": {"mean_linear_expansion_at_300_K_1e-6_per_K": 7.8, "expansion_by_axis_at_300_K_1e-6_per_K": {"a": 0.2, "b": 12.8, "c": 9.0}, "principal_expansions_at_300_K_1e-6_per_K": [0.0, 10.6, 12.8], "mean_linear_expansion_by_temperature_1e-6_per_K": {"100 K": 4.2, "200 K": 6.7, "300 K": 7.8, "400 K": 8.4, "500 K": 8.8, "700 K": 9.2, "1000 K": 9.4, "1300 K": 9.5}, "mean_linear_expansion_from_300_to_1000_K_1e-6_per_K": 8.9, "fully_quasi_harmonic_expansion_at_300_K_1e-6_per_K": 8.2, "mean_gruneisen_parameter_at_300_K": 0.8, "mean_frequency_by_third_of_the_modes_cm-1": {"lowest": 122, "middle": 292, "highest": 694}, "gruneisen_parameter_by_third_of_the_modes": {"lowest": 0.9, "middle": 0.9, "highest": 0.4}, "part_of_mean_expansion_by_third_of_the_modes_1e-6_per_K": {"lowest": 3.7, "middle": 3.3, "highest": 0.8}, "thermal_pressure_at_300_K_MPa_per_K": 1.6, "zero_point_swelling_percent_of_volume": 0.65, "volume_at_300_K_Å3_per_atom": 15.6, "density_at_300_K_g_per_cm3": 5.14, "static_bulk_modulus_GPa": 70, "bulk_modulus_at_0_K_GPa": 69, "bulk_modulus_at_300_K_GPa": 68, "heat_capacity_at_constant_pressure_at_300_K_J_per_K_mol_atoms": 18.9, "specific_heat_at_300_K_J_per_g_K": 0.392, "calculated_wavevectors": [{"at": "q = (0, 0, 1/2)", "percent_of_zone": 50.0, "modes_as_cm-1_and_gruneisen_parameter": [[42, -0.2], [42, -0.2], [51, -1.4], [51, -1.4], [53, 0.9], [53, 0.9], [76, 3.0], [76, 3.0], [91, 1.2], [91, 1.2], [97, 0.8], [97, 0.8], [104, -0.2], [104, -0.2], [121, 1.1], [121, 1.1], [130, 1.4], [130, 1.4], [135, 0.5], [135, 0.5], [151, 1.1], [151, 1.1], [154, 1.2], [154, 1.2], [166, 0.4], [166, 0.4], [173, 0.86], [173, 0.86], [177, 0.68], [177, 0.68], [184, 1.14], [184, 1.14], [200, 2.3], [200, 2.3], [210, 1.4], [210, 1.4], [212, 1.39], [212, 1.39], [230, 0.95], [230, 0.95], [238, 1.04], [238, 1.04], [243, 1.46], [243, 1.46], [250, 0.4], [250, 0.4], [261, 0.11], [261, 0.11], [300, 1.17], [300, 1.17], [306, 1.04], [306, 1.04], [322, 1.31], [322, 1.31], [355, 0.46], [355, 0.46], [366, 0.51], [366, 0.51], [379, 0.43], [379, 0.43], [389, 0.52], [389, 0.52], [423, 0.67], [423, 0.67], [437, 0.4], [437, 0.4], [453, 0.63], [453, 0.63], [496, 0.08], [496, 0.08], [501, 0.33], [501, 0.33], [512, 0.17], [512, 0.17], [530, 0.24], [530, 0.24], [534, 0.41], [534, 0.41], [542, 0.41], [542, 0.41], [842, 0.4], [842, 0.4], [850, 0.42], [850, 0.42], [861, 0.78], [861, 0.78], [866, 0.7], [866, 0.7], [883, 0.47], [883, 0.47], [917, 0.32], [917, 0.32], [926, 0.89], [926, 0.89], [955, 0.71], [955, 0.71]]}, {"at": "q = (1/2, 1/2, 1/2)", "percent_of_zone": 50.0, "modes_as_cm-1_and_gruneisen_parameter": [[51, -1.4], [65, 2.6], [67, -0.6], [72, 1.4], [77, 0.2], [79, 0.9], [82, 1.9], [90, 0.7], [93, 1.4], [94, 0.8], [99, 0.6], [107, 0.8], [109, 1.1], [109, 0.6], [115, 1.2], [124, 0.5], [125, 0.3], [128, 0.7], [133, 1.9], [140, 1.3], [149, 1.7], [150, 0.6], [153, 1.1], [156, 0.8], [166, 0.8], [171, 1.63], [171, 1.06], [177, 1.04], [181, 0.94], [184, 2.18], [191, 1.8], [192, 1.93], [194, 1.45], [197, 0.89], [198, 1.17], [205, 1.82], [212, 1.18], [216, 1.37], [218, 0.89], [224, 1.23], [238, 0.13], [244, 0.49], [245, 0.15], [248, 0.99], [253, 0.9], [255, 0.53], [266, 0.83], [268, 0.62], [295, 1.09], [301, 0.98], [312, 1.5], [321, 1.07], [326, 0.93], [334, 1.03], [340, 0.26], [355, 0.8], [365, 0.59], [367, 0.35], [373, 0.41], [377, 0.47], [385, 0.59], [386, 0.37], [401, 0.47], [411, 0.43], [439, 0.68], [440, 1.04], [443, 0.54], [463, 0.62], [486, 0.05], [494, 0.18], [497, 0.21], [506, 0.19], [507, 0.17], [510, 0.28], [520, 0.21], [523, 0.16], [536, 0.39], [536, 0.36], [543, 0.19], [550, 0.35], [842, 0.44], [844, 0.42], [847, 0.4], [849, 0.44], [854, 0.63], [862, 0.66], [865, 0.57], [869, 0.66], [878, 0.68], [889, 0.41], [908, 0.59], [916, 0.35], [929, 0.89], [942, 0.79], [954, 0.78], [965, 0.67]]}]}, "ground_state": {"method": "r²SCAN", "program": "dft", "energy_above_hull_meV_per_atom": 23, "magnetic_order": "none"}, "notes_on_the_results": {"notes": ["As a check, a set that samples the zone more coarsely (one special wavevector, in a supercell of 64 atoms) gives a mean coefficient of 7.6 × 10⁻⁶/K and a mean Grüneisen parameter of 0.78, both at 300 K. In one direction the two sets' coefficients differ by up to 1.1 × 10⁻⁶/K. Both sets were chosen by the learned potentials PET-MAD and PET-OMat, which give 8.8 and 6.7 × 10⁻⁶/K for the mean coefficient at 300 K, on structures that the potentials relaxed and DFT didn't.", "In the coarser set of wavevectors, the Grüneisen parameters of the groups of modes differ by up to 0.11, and their mean frequencies by up to 2%.", "Modes with a negative Grüneisen parameter cancel 5% of what the rest adds to the mean coefficient. In the coarser set that share is 6%.", "In so low a symmetry the expansion's principal directions needn't be the cell's axes. That of the lowest coefficient lies at 9° to a, 90° to b and 67° to c, and that of the highest at 90° to a, 0° to b and 90° to c. At the rate that holds at 300 K, β changes by −0.13° for each 1000 K.", "In DFT the crystal has no imaginary mode at the wavevectors that were calculated for these numbers, near the volume that zero-point motion gives it. It is stable throughout the zone in the learned potentials PET-MAD and PET-OMat, on structures that the potentials relaxed and DFT didn't.", "A separate calculation of its harmonic spectrum, by frozen waves, found no imaginary mode at its own wavevectors.", "The remaining notes are on the crystal's structure and ground state.", "The crystal lies 23 meV per atom above another structure of this formula, one from the Materials Project in space group P2_1/c."]}, "run_times": {"this_property": ["The learned potential PET-MAD, relaxation, and quasi-harmonic phonons in supercells (32-atom unit cell): 6.0 min on 16 vCPUs (AMD EPYC).", "The learned potential PET-OMat, relaxation, and quasi-harmonic phonons in supercells (32-atom unit cell): 4.3 min on 16 vCPUs (Intel Xeon).", "r²SCAN single point, 656 runs: from 9 s (32 atoms, 60 k-points) to 47 s (64 atoms, 12 k-points) on 16 vCPUs, summing to 4.6 h.", "Together these used 76 vCPU-hours."]}}